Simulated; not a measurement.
{"formula": "BaRhIn3", "space_group": "Cmmm", "property": "surface energy and work function", "of": {"face": "(0 1 0)", "termination": "Ba, with 2 In at 1.43 Å beneath it as cut"}, "method": {"name": "r²SCAN on a slab", "program": "dft", "known_error": "In our r²SCAN tests, work functions were 0.2 eV too low on average and up to 0.7 (37 faces of 16 crystals), and five elements' mean surface energies within 21% of measurement; compounds' are untested."}, "notes": ["The surface stress is rough: in our test on one face of a metal, it went from 0.8 to 1.9 N/m with the mesh and the thickness.", "The cut breaks 26.8 Ba–In (3.59 to 3.93 Å) bonds per nm², for the two new faces together.", "The slab is bare and stoichiometric. A learned potential (PET-OMat) chose its cut and starting positions, from which r²SCAN relaxed it. A reconstruction may have been missed, and no other thickness was tried."], "values": {"surface_energy_J_per_m2": 0.6, "work_function_eV": 2.35, "tensile_surface_stress_averaged_over_directions_N_per_m": 0.6, "outer_atoms_move_out_from_slab_middle_A": {"Ba": -0.22}}, "structure": {"cell": {"a": 8.55, "b": 13.949, "c": 4.365}, "sites": [["Ba", "4i", 0, 0.2817, 0], ["Rh", "4g", 0.3055, 0, 0], ["In", "2a", 0, 0, 0], ["In", "2c", 0.5, 0, 0.5], ["In", "8q", 0.1926, 0.1154, 0.5]], "relaxed_in": "r²SCAN", "starting_structure": "a calculated one from the Alexandria database", "slab": {"atoms": 20, "thickness_A": 13.9, "surface_cell": {"a": 4.36, "b": 8.55, "gamma": 90.0}}}, "ground_state": {"method": "r²SCAN", "program": "dft", "energy_above_hull_meV_per_atom": 56, "magnetic_order": "none"}, "run_times": {"this_property": ["The learned potential PET-OMat, first guess at the structure, which DFT may not use (10 atoms): 6 s on 4 vCPUs (AMD EPYC).", "The learned potential PET-OMat, screening and relaxations of candidate slabs, 3 runs (at most 112 atoms): from 19 s (1 face) to 3.5 min (13 faces) on 16 vCPUs (Intel Xeon), summing to 4.4 min.", "r²SCAN relaxation in a fixed cell, 4 runs (cell with vacuum): from 19 s (20 atoms, 45 k-points, 4 steps) to 55 s (40 atoms, 25 k-points, 6 steps) on 16 vCPUs, summing to 2.3 min.", "r²SCAN single point, 8 runs: from 12 s (10 atoms, 819 k-points) to 2.0 min (40 atoms, 49 k-points, cell with vacuum) on 16 vCPUs, summing to 6.0 min.", "Together these used 3.4 vCPU-hours.", "These runs were for 4 cuts of its faces together."]}}